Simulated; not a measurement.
{"formula": "Ti2Ga3Al3", "space_group": "Pmmm", "property": "orbital make-up of the electronic states", "method": {"name": "r²SCAN, with Löwdin's projections of the states", "program": "our DFT code", "known_error": "In our tests on 61 crystals, our DFT code and VASP agreed within 0.05 eV on a centre and 1 point on a share nine times in ten, but another choice of orbitals often changes a share by 10 to 60% of itself, and typically moves a centre by 0.1 eV, or by 0.3 for an early metal's d and 0.7 for a metal's p."}, "notes": ["Our DFT code projects the states on free atoms' orbitals, made orthogonal by Löwdin's method, and our own script averages over energy, so counts and shares are approximate.", "A shell's centre is the mean energy of the middle 80% of its filled states, over all its element's atoms, and its marks are the means around their 10% and 90% points. Its count includes its share of the bonds, so a formally empty shell has one too.", "Energies are from the Fermi level, and states are counted down to −17 eV. A shell may have gaps between its marks, so its centre is a mean and needn't be a level. Weight in a distant band can pull a mark far out, and the centre too.", "Densities of states are of both spins, and are converged to about 5%, except beside narrow peaks and in dips. Those at the Fermi level are averaged over about 0.1 eV, so beside a steep edge they take in its tail.", "The rest of the states lies in shells that aren't named, such as most elements' outer s, or in no orbital, as between the atoms. Most metals' empty p shells aren't projected on, so their neighbours' counts and shares take in part of that weight."], "values": {"filled_shells": {"Ti 3d": {"electrons_per_atom": 3.2, "centre_eV": -2.21, "lower_mark_eV": -5.4, "upper_mark_eV": -0.3}, "Ga 4s": {"electrons_per_atom": 1.0, "centre_eV": -7.34, "lower_mark_eV": -10.8, "upper_mark_eV": -2.8}, "Ga 4p": {"electrons_per_atom": 2.3, "centre_eV": -4.4, "lower_mark_eV": -8.9, "upper_mark_eV": -1.4}, "Al 3p": {"electrons_per_atom": 2.1, "centre_eV": -4.65, "lower_mark_eV": -9.5, "upper_mark_eV": -1.5}}, "states_at_the_fermi_level_per_eV_per_atom": 0.54, "mean_states_per_eV_per_atom_in_ranges_from_the_fermi_level": {"−1.5 to 0 eV": 0.33, "−0.3 to 0 eV": 0.44, "0 to 0.3 eV": 0.56, "0 to 1.5 eV": 0.82}, "shares_at_the_fermi_level_percent": {"Ti 3d": 59, "Ga 4p": 15, "Al 3p": 11, "Ga 4s": 5, "the rest": 11}, "states_at_the_fermi_level_per_eV_per_atom_of_its_element": {"Ti 3d": 1.27, "Ga 4s": 0.072, "Ga 4p": 0.22, "Al 3p": 0.16}}, "structure": {"cell": {"a": 3.929, "b": 3.952, "c": 7.875}, "sites": [["Ti", "2q", 0, 0, 0.2439], ["Ga", "1b", 0.5, 0, 0], ["Ga", "2t", 0.5, 0.5, 0.257], ["Al", "1d", 0.5, 0, 0.5], ["Al", "1e", 0, 0.5, 0], ["Al", "1g", 0, 0.5, 0.5]], "relaxed_in": "r²SCAN", "starting_structure": "a calculated one from the Alexandria database"}, "ground_state": {"method": "r²SCAN", "program": "our DFT code", "energy_above_hull_meV_per_atom": 57, "magnetic_order": "none"}, "notes_on_the_results": {"notes": ["Within 1.5 eV of the Fermi level the density of states, per eV and atom and averaged over about 0.1 eV, is highest (1.41) at +1.20 eV. It stays above half of that from +0.73 to +1.48 eV. Within 1.5 eV of the Fermi level it is lowest (0.26) at −0.45 eV."]}, "run_times": {"this_property": ["Our DFT code, r²SCAN single point with density of states (8 atoms, 405 k-points, 2,601-point k-mesh for the density of states): 12 s on 16 vCPUs (AMD EPYC)."]}}